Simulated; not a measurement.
{"formula": "CaSc2Se4", "space_group": "P2/m", "property": "orbital make-up of the electronic states", "method": {"name": "r²SCAN+rVV10, with Löwdin's projections of the states", "program": "our DFT code", "known_error": "In our tests on 61 crystals, our DFT code and VASP agreed within 0.05 eV on a centre and 1 point on a share nine times in ten, but another choice of orbitals often changes a share by 10 to 60% of itself, and typically moves a centre by 0.1 eV, or by 0.3 for an early metal's d and 0.7 for a metal's p."}, "notes": ["Our DFT code projects the states on free atoms' orbitals, made orthogonal by Löwdin's method, and our own script averages over energy, so counts and shares are approximate.", "A shell's centre is the mean energy of the middle 80% of its filled states, over all its element's atoms, and its marks are the means around their 10% and 90% points. Its count includes its share of the bonds, so a formally empty shell has one too.", "Energies are from the valence-band top, and states are counted down to −17 eV. A shell may have gaps between its marks, so its centre is a mean and needn't be a level. Weight in a distant band can pull a mark far out, and the centre too.", "The shares of the highest filled and the lowest empty state are means over any states that are degenerate with them. Those within 0.3 eV can differ, since a flatter band nearby can outweigh that state.", "The rest of the states lies in shells that aren't named, such as most elements' outer s, or in no orbital, as between the atoms. Most metals' empty p shells aren't projected on, so their neighbours' counts and shares take in part of that weight.", "The empty d shell of Ca is projected on for the shares, and not for the counts.", "The d shells of Ca and Sc are wide enough to take in part of the neighbours' states, so their weight in the filled states can be too high.", "These states are calculated without spin–orbit coupling, which would split Se 4p."], "caution": "The crystal's structure or ground state is in some doubt; see the notes after the results.", "values": {"filled_shells": {"Sc 3d": {"electrons_per_atom": 1.6, "centre_eV": null, "lower_mark_eV": null, "upper_mark_eV": -1.3}, "Se 4p": {"electrons_per_atom": 4.9, "centre_eV": -2.34, "lower_mark_eV": -3.8, "upper_mark_eV": -1.0}}, "shares_within_0.3_eV_of_the_valence_band_top_percent": {"Se 4p": 94, "Sc 3d": 3, "Ca 3d": 1, "the rest": 1}, "shares_within_0.3_eV_of_the_conduction_band_bottom_percent": {"Sc 3d": 72, "Ca 3d": 18, "Se 4p": 4, "the rest": 5}, "shares_of_the_highest_filled_state_percent": {"Se 4p": 99, "the rest": 1}, "shares_of_the_lowest_empty_state_percent": {"Sc 3d": 71, "Ca 3d": 22, "Se 4p": 3, "the rest": 5}}, "structure": {"cell": {"a": 6.645, "b": 3.921, "c": 7.064, "beta": 107.6}, "sites": [["Ca", "1a", 0, 0, 0], ["Sc", "1f", 0, 0.5, 0.5], ["Sc", "1g", 0.5, 0, 0.5], ["Se", "2m", 0.242, 0, 0.7231], ["Se", "2n", 0.2637, 0.5, 0.2692]], "relaxed_in": "r²SCAN+rVV10", "starting_structure": "a calculated one, made by putting other elements into a structure from the Materials Project or the Crystallography Open Database and relaxing it with the learned potential PET-OMat"}, "ground_state": {"method": "r²SCAN+rVV10", "program": "our DFT code", "energy_above_hull_meV_per_atom": 13, "magnetic_order": "none"}, "notes_on_the_results": {"notes": ["Part of Sc 3d lies far down, among the s bands, which pull its lower mark down to −8.3 eV, and can pull its centre too, which comes out at −2.54 eV, so neither is given as a value.", "The remaining notes are on the crystal's structure and ground state.", "Another structure of this formula, one built by analogy with a form of CaSc₂S₄, in space group Pnma, lies 6 meV per atom below the crystal.", "At its size, the gap in r²SCAN+rVV10 is typically 20 to 40% too narrow, by our tests, and can be under half the real one."]}, "run_times": {"this_property": ["Our DFT code, r²SCAN+rVV10 single point with density of states, 2 runs (7 atoms, 112 k-points, 1,134-point k-mesh for the density of states): 19 to 33 s each on 16 vCPUs (AMD EPYC).", "Of these, the runs added for the analysis of the shells (methods run: r²SCAN+rVV10) used 5.1 vCPU-minutes.", "Of these, the runs added for the analysis of the band edges (methods run: r²SCAN+rVV10) used 8.8 vCPU-minutes.", "A calculation may also rest on runs that weren't added for it."]}}